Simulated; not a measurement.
{"formula": "Ca3AlP3", "space_group": "Pnma", "property": "point defect", "of": {"defect": "P vacancy", "site": ["P", "4c", 0.24, 0.25, 0.6271]}, "method": {"name": "r²SCAN supercell at one k-point, searched from several starting structures in PBEsol, corrected for its size, and set against HSE06's band edges", "program": "VASP 6.6.1, with our DFT code for the band edges and the permittivity, and pydefect 0.10.1 for the correction", "known_error": "Seven anion vacancies' levels were 0.6 eV from measured ones on average; formation energies were 0.5 eV off for Schottky and Frenkel pairs, nearly all in halides, and a like calculation of neutral oxygen vacancies was 0.8 eV off."}, "notes": ["The remaining notes are on the crystal's structure and ground state.", "The gap in r²SCAN is typically 20 to 30% too narrow, by our tests."], "caution": "Some of these results are doubtful; see the notes after them.", "values": {"host_band_gap_eV": 1.56, "stable_charges": [3, 2, 1, 0], "further_charges_may_be_stable": true, "transition_levels": [{"charges": "+3/+2", "above_valence_band_eV": 0.27, "below_conduction_band_eV": 1.29}, {"charges": "+2/+1", "above_valence_band_eV": 0.54, "below_conduction_band_eV": 1.02}, {"charges": "+1/0", "above_valence_band_eV": 1.54, "below_conduction_band_eV": 0.02, "kind": "shallow donor"}], "formation_energy_with_fermi_level_at_valence_band_top_eV": {"+3": -0.9, "+2": -0.63, "+1": -0.09, "0": 1.45}, "formation_energy_with_fermi_level_in_mid_gap_eV": 0.69, "growth_for_these_energies": {"favours_the_defect": "most", "chemical_potentials_from_elements_at_0_K_eV": {"P": -2.13}, "in_equilibrium_with": ["solid CaAl₂ from the Materials Project", "solid Ca₃P₂ from OQMD"]}, "opposite_growth": {"chemical_potentials_from_elements_at_0_K_eV": {"P": -0.57}, "in_equilibrium_with": ["solid Ca₃Al₂P₄ from the Materials Project", "solid CaP from the Materials Project"], "adds_to_formation_energy_eV": 1.56}, "unpaired_electrons": {"+3": 0, "+2": 1, "+1": 0}, "capture_of_a_carrier": {"charge_before": 2, "captures": "electron", "zero_phonon_line_eV": 1.02, "relaxation_energy_eV": 0.52, "mean_phonon_energy_meV": 25, "huang_rhys_factor": 20.7, "classical_barrier_to_nonradiative_capture_eV": 0.12, "emission_peak_if_radiative_eV": 0.5, "emission_width_at_300_K_eV": 0.4}}, "structure": {"cell": {"a": 11.985, "b": 4.072, "c": 13.081}, "sites": [["Ca", "4c", 0.0716, 0.25, 0.1043], ["Ca", "4c", 0.2732, 0.25, 0.2902], ["Ca", "4c", 0.3548, 0.25, 0.001], ["Al", "4c", 0.0568, 0.25, 0.7027], ["P", "4c", 0.0414, 0.25, 0.3506], ["P", "4c", 0.0976, 0.25, 0.8822], ["P", "4c", 0.24, 0.25, 0.6271]], "relaxed_in": "r²SCAN", "starting_structure": "a calculated one from the Alexandria database"}, "ground_state": {"method": "r²SCAN", "program": "our DFT code", "energy_above_hull_meV_per_atom": 0, "magnetic_order": "none"}, "notes_on_the_results": {"notes": ["Charges from +3 to +1 were calculated, in a supercell of 84 atoms whose images lie 12.0 Å apart. There, at one mean-value k-point, away from Γ, VASP relaxed eight defect structures with PBEsol, and then, with r²SCAN, the best at each charge that the defect held. A relaxation stops, often at its first step in the second functional, once it is predicted to gain under 4 meV more in the first or 8 meV in the second, and that gain is counted. One that runs out of steps may have up to 50 meV left. The size correction (after Kumagai and Oba) uses a static permittivity of 15.0 to 16.9 by axis. Of three sites it is on the one that is lowest at a charge of +3, by 0.13 and 1.28 eV in PBEsol. Its other charges were started only there, and on another site its levels may differ.", "Aligned by the mean electrostatic potential, HSE06's valence-band top lies 0.27 eV below r²SCAN's, and its conduction-band bottom 0.09 eV above r²SCAN's, whose gap is 1.20 eV with the supercell's settings. Unless it is said below, a deep level stays put while those edges move, so its depth changes by that edge's shift.", "The level (+1/0) is shallow: no supercell had that charge, and a hydrogen-like model with a calculated band mass of 0.39 free-electron masses binds it by roughly 0.021 eV.", "At a charge of +3, its nearest Al (at first 2.41 Å away) moves about 0.85 Å outwards, and its 2 nearest Ca (at first 2.86 Å away) move about 0.2 Å outwards. At a charge of +2, with one unpaired electron and 70% of the atoms' spin on one Al, three P and four Ca, its nearest Al (at first 2.41 Å away) moves about 0.35 Å outwards, and its 2 nearest Ca (at first 2.86 Å away) move about 0.1 Å outwards. At a charge of +1, its nearest Al (at first 2.41 Å away) moves about 0.1 Å inwards, and its 2 nearest Ca (at first 2.86 Å away) move about 0.05 Å outwards.", "At a charge of +2 the defect can capture an electron from the conduction-band bottom, which frees 1.02 eV. The atoms then move, by 2.9 amu^½ Å in mass-weighted distance, and give 0.52 eV to phonons, so the emission peaks at 0.50 eV. Of that relaxation, 0.11 eV is the correction for the cell's size, mostly for the ions' polarisation beyond it. The motion and its forces are only those within the cell. By the forces that set off that motion, the phonons' mean energy is 25 meV, and so the Huang–Rhys factor is 21. That makes the band 0.27 eV wide at half its height in the cold, and 0.40 eV at 300 K. The two states' parabolas cross 0.12 eV up, which is the classical barrier to capture without light. Any error in HSE06's gap passes into these energies. Stiff modes rule the phonons' mean energy, so the Huang–Rhys factor is a lower bound. In our tests in GaN, this method's emission peaks were 0.15 to 0.9 eV too low.", "No run was made at a charge of 0, so a deeper state there isn't ruled out. No run was made at a negative charge, since the search stops where PBEsol shows no level of the defect's own for more electrons, so such a state isn't ruled out. That near the valence-band top, and at so high a charge, (+3/+2) may not lie in the gap at all, given the error of the correction for the cell's size. No search was made for a distortion that traps its electron on the host's atoms, and one so light is taken to stay free.", "A separate search, for the crystal's doping limits, found this defect lower, with a formation energy at the valence-band top of −0.26 eV at a charge of +1, though perhaps on another site. So a stable charge or a level may be missing or wrong here.", "With the Fermi level less than 0.32 eV above the valence-band top its energy is below zero, so it would form until it had pushed the Fermi level back.", "The level (+3/+2) lies inside r²SCAN's own valence band, and would leave the gap if it moved with that edge to HSE06's.", "The remaining notes are on the crystal's structure and ground state.", "Learned potentials relaxed some other structures of this formula and put them higher, and DFT didn't calculate them, so one may still be lower."]}, "run_times": {"this_property": ["Our DFT code, r²SCAN single point (28 atoms, 20 k-points): 18 s on 4 vCPUs (AMD EPYC).", "Our DFT code, HSE06 single point (28 atoms, 24 k-points): 2.5 min on 32 vCPUs (AMD EPYC).", "Our DFT code, r²SCAN single point with band energies (28 atoms, 32 k-points, bands at 4 k-points): 25 s on 4 vCPUs (AMD EPYC).", "Our DFT code, r²SCAN DFPT Γ-point phonons, permittivity and Born charges with their ground state (28 atoms, 40 k-points, further k-points of its own for the field's response): 2.8 min on 16 vCPUs (AMD EPYC).", "pydefect, finite-size charge corrections, 13 runs: 2 to 3 s each on 4 vCPUs, summing to 31 s.", "Its runs, timed or not, include those on the perfect crystal, and any on an element, but not those behind its hull of competing phases."]}}